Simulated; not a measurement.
{"formula": "Ba2V4Te3O18", "space_group": "C2/c", "property": "dielectric response", "method": {"name": "r²SCAN perturbation theory, at 0 K", "program": "dft", "known_error": "In our tests against measurements, in r²SCAN, electronic permittivities under 5, in transition metals' compounds, were typically 10% off (4 crystals), and static ones under 20 were 4% off (85, mostly measured at room temperature)."}, "notes": ["The indices and the reflectance, at normal incidence, hold well below the gap and above the vibrations, and the polarisability is by Clausius and Mossotti's relation. A single permittivity is a mean over directions, and the single index and the reflectance follow from the mean electronic permittivity. The principal indices are listed lowest first, and the birefringence is their spread.", "Tensors have x along a and y in the plane of a and b, and a Born tensor is that of the atom at its site's listed position, with a row for each direction of the field. An element's sites are numbered in the structure's order.", "The listed frequencies are harmonic, at Γ and transverse, with each degenerate set given once. Stability away from Γ wasn't calculated.", "The values leave out spin–orbit coupling.", "The remaining notes are on the crystal's structure and ground state.", "In our tests on thirteen oxides of pentavalent V, the gap in r²SCAN was from 13% narrower than the measured one to 30% wider, and more often wider."], "caution": "Some of these results are doubtful; see the notes after them.", "structure": {"cell": {"a": 19.897, "b": 5.672, "c": 14.824, "beta": 99.09}, "sites": [["Ba", "8f", 0.1648, 0.0761, 0.2937], ["V", "8f", 0.0169, 0.1014, 0.101], ["V", "8f", 0.2264, 0.0269, 0.0881], ["Te", "4e", 0, 0.635, 0.25], ["Te", "8f", 0.1102, 0.3965, 0.9681], ["O", "8f", 0.0264, 0.1814, 0.9822], ["O", "8f", 0.0442, 0.1438, 0.6848], ["O", "8f", 0.054, 0.2205, 0.3764], ["O", "8f", 0.0793, 0.278, 0.1483], ["O", "8f", 0.0909, 0.3157, 0.843], ["O", "8f", 0.167, 0.1209, 0.9872], ["O", "8f", 0.1962, 0.1863, 0.6443], ["O", "8f", 0.1942, 0.4258, 0.4359], ["O", "8f", 0.2371, 0.252, 0.1593]], "relaxed_in": "r²SCAN", "starting_structure": "a measured one from the Crystallography Open Database"}, "values": {"static_permittivity": 13.8, "electronic_permittivity": 4.0, "ionic_permittivity": 9.83, "refractive_index": 2.0, "principal_refractive_indices": [1.924, 2.007, 2.069], "birefringence": 0.146, "reflectance_below_the_gap": 0.111, "electronic_polarisability_Å3_per_formula_unit": 49.3, "static_permittivity_tensor": [[18.1, 0, -1.3], [0, 8.87, 0], [-1.3, 0, 14.5]], "electronic_permittivity_tensor": [[4.28, 0, -0.03], [0, 3.7, 0], [-0.03, 0, 4.03]], "born_charges_e": [{"site": "Ba", "mean": 2.91, "tensor": [[3.06, -0.19, -0.17], [-0.01, 2.45, 0.01], [-0.01, -0.14, 3.2]]}, {"site": "V1", "mean": 3.97, "tensor": [[3.64, 0.85, -0.82], [-0.12, 3.48, 0], [0.56, -0.53, 4.79]]}, {"site": "V2", "mean": 3.6, "tensor": [[4.37, -0.84, 0.33], [0.11, 3.19, -0.35], [0.08, -0.07, 3.22]]}, {"site": "Te1", "mean": 4.8, "tensor": [[4.01, 0, 1.05], [0, 4.14, 0], [1.22, 0, 6.24]]}, {"site": "Te2", "mean": 4.82, "tensor": [[6.53, 0.98, 0.11], [0.97, 4.09, -0.59], [-0.72, -1.39, 3.83]]}, {"site": "O1", "mean": -2.34, "tensor": [[-2.31, -1.85, 0.86], [-1.08, -1.86, -0.26], [0.72, 0.31, -2.86]]}, {"site": "O2", "mean": -2.08, "tensor": [[-1.06, 0.62, 0.24], [0.25, -2.38, -1.21], [0.14, -2.06, -2.8]]}, {"site": "O3", "mean": -1.78, "tensor": [[-2.62, -0.98, 0.27], [-1.22, -1.73, -0.03], [0.42, 0.07, -0.97]]}, {"site": "O4", "mean": -1.68, "tensor": [[-1.84, -0.63, -0.45], [-0.63, -1.45, -0.34], [-0.55, -0.11, -1.76]]}, {"site": "O5", "mean": -2.23, "tensor": [[-2.05, 0.18, -1.35], [-0.08, -1.2, -0.26], [-1.11, -0.07, -3.44]]}, {"site": "O6", "mean": -2.09, "tensor": [[-2.44, 1.39, -1.36], [0.77, -1.65, 0.51], [-1.2, 1.22, -2.17]]}, {"site": "O7", "mean": -1.55, "tensor": [[-1.39, 0.48, 0.57], [0.53, -1.88, -0.75], [0.42, -0.55, -1.39]]}, {"site": "O8", "mean": -2.42, "tensor": [[-4.85, -0.07, 0.99], [0.53, -1.32, -0.27], [0.74, -0.13, -1.11]]}, {"site": "O9", "mean": -1.51, "tensor": [[-1.04, -0.13, 0.23], [-0.36, -1.83, -0.92], [-0.11, -0.95, -1.67]]}], "infrared_active_frequencies_cm-1": [45, 60, 73, 74, 78, 82, 89, 91, 102, 104, 106, 113, 115, 120, 122, 122, 133, 134, 139, 156, 161, 168, 172, 187, 194, 194, 206, 207, 215, 217, 236, 236, 242, 250, 253, 264, 279, 284, 295, 307, 311, 320, 347, 350, 356, 369, 373, 394, 395, 402, 407, 408, 428, 434, 439, 445, 468, 479, 513, 515, 607, 638, 638, 704, 728, 754, 770, 775, 793, 803, 880, 883, 907, 920, 927, 935, 958, 972], "permittivity_that_each_adds": [0.38, 0.01, 0.1, 0.01, 0.32, 0.13, 0.07, 0.3, 0.13, 0.06, 0.08, 0.01, 0.06, 0.74, 0.15, 0.11, 0.18, 0.03, 1.26, 0.05, 0.26, 0.01, 0.56, 0.1, 0.61, 0.01, 0.05, 0.37, 0.15, 0.25, 0.11, 0.01, 0.01, 0.0, 0.04, 0.01, 0.25, 0.01, 0.37, 0.23, 0.17, 0.01, 0.02, 0.0, 0.3, 0.01, 0.0, 0.03, 0.1, 0.0, 0.0, 0.05, 0.05, 0.05, 0.02, 0.17, 0.11, 0.01, 0.01, 0.01, 0.35, 0.18, 0.0, 0.04, 0.03, 0.09, 0.02, 0.17, 0.03, 0.06, 0.02, 0.0, 0.04, 0.02, 0.03, 0.03, 0.01, 0.0], "other_optical_frequencies_cm-1": [46, 51, 54, 61, 69, 79, 80, 85, 85, 92, 96, 98, 103, 107, 109, 111, 117, 125, 129, 132, 155, 156, 160, 165, 170, 179, 179, 192, 203, 209, 214, 225, 226, 227, 233, 245, 246, 260, 264, 284, 300, 312, 320, 321, 325, 339, 356, 377, 385, 407, 410, 411, 411, 426, 428, 434, 438, 463, 470, 506, 509, 549, 552, 619, 621, 664, 687, 695, 696, 729, 790, 796, 808, 868, 880, 911, 925, 930, 934, 969, 970], "highest_polar_longitudinal_frequency_cm-1": 972}, "ground_state": {"method": "r²SCAN", "program": "dft", "energy_above_hull_meV_per_atom": 0, "magnetic_order": "none"}, "notes_on_the_results": {"notes": ["The k-mesh may be coarse for the vibrations. It wasn't refined further, since a small error in their forces would change the static permittivity by under 4%.", "Of the 9.83 that the ions add to the mean permittivity, 1.26 comes from the vibration at 139 cm⁻¹ (kinetic energy 50% O, 21% Ba, 16% V and 13% Te). The lowest vibration that adds 0.1 or more is at 45 cm⁻¹ (36% Te, 25% O, 21% Ba and 18% V), and adds 0.38. The polar vibrations' mean frequency, weighted by what each adds and taken over inverse squares, is 129 cm⁻¹.", "The lowest optical vibration's kinetic energy is 36% Te, 25% O, 21% Ba and 18% V, and the highest one's 80% O and 20% V.", "The structure's symmetry forbids piezoelectricity."]}, "run_times": {"this_property": ["r²SCAN DFPT Γ-point phonons, permittivity and Born charges with their ground state (54 atoms, 15 k-points, further k-points of its own for the field's response): 6.6 min on 16 vCPUs (Intel Xeon)."]}}